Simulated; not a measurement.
{"formula": "CsCu2Br2Cl", "space_group": "Cmcm", "property": "refractive index and optical absorption", "method": {"name": "r²SCAN+rVV10 by independent particles, moved to HSE06's gap, without excitons, local fields, phonons or spin–orbit coupling", "program": "dft", "known_error": "In our tests on 54 crystals with direct gaps over 1.2 eV, it missed the refractive index measured below the gap by 3% on average, while Abbe numbers were about a quarter too high, and absorption near the edge was often only half the measured."}, "notes": ["The onsets share the error of HSE06's gap. In our tests on 80 compounds of Cu or Ag, HSE06 missed the measured gap by 0.35 eV on average, and was usually too narrow.", "The remaining notes are on the crystal's structure and ground state.", "r²SCAN binds monovalent Cu in halides too weakly against divalent Cu and the metal, by 0.3 to 0.5 eV for each Cu atom in our tests against measurement. So it makes the real CuCl, CuBr and CuI unstable, and halides with less Cu too stable.", "r²SCAN+rVV10 puts Cu's and Ag's filled d levels too high, so such a compound's gap is typically 1 to 2 eV too narrow, and can close."], "structure": {"cell": {"a": 9.703, "b": 11.875, "c": 5.582}, "sites": [["Cs", "4c", 0, 0.1705, 0.25], ["Cu", "8e", 0.3648, 0, 0], ["Br", "8g", 0.2232, 0.8782, 0.25], ["Cl", "4c", 0, 0.6224, 0.25]], "relaxed_in": "r²SCAN+rVV10", "starting_structure": "a calculated one from the Open Quantum Materials Database"}, "values": {"refractive_index_at_long_wavelengths": 1.87, "electronic_permittivity": 3.48, "refractive_index_at_589_nm": 1.91, "refractive_index_at_589_nm_by_polarisation": {"along a": 1.91, "along b": 1.89, "along c": 1.92}, "birefringence_at_long_wavelengths": 0.024, "birefringence_at_589_nm": 0.024, "abbe_number": 29, "onset_of_direct_absorption_at_1_per_μm_eV": 3.58, "onset_above_band_gap_eV": 0.3, "onset_of_direct_absorption_at_10_per_μm_eV": 5.69, "direct_absorption_at_589_nm_per_μm": 0, "efficiency_of_an_ideal_solar_cell_0.5_μm_thick_by_direct_absorption_percent": 1.2}, "ground_state": {"method": "r²SCAN+rVV10", "program": "dft", "energy_above_hull_meV_per_atom": 21, "magnetic_order": "none"}, "notes_on_the_results": {"notes": ["Every transition is moved up by 1.33 eV, which makes the least direct gap 3.28 eV, as in HSE06. That is also its band gap.", "The transition across r²SCAN+rVV10's least direct gap, at Γ, is weak: its Kane energy 2|p|²/m is 0.22 eV, as a mean over polarisations (0.65 along a, 0.00 along b and 0.00 along c). The first transition at that point whose mean Kane energy is 1 eV or more lies 2.25 eV higher.", "Direct absorption that is under 1 per μm, but can still matter in a thick piece, begins at the least direct gap of 3.28 eV.", "Some polarisation reaches 1 per μm at 3.38 eV, and at 3.74 eV all of them do, a spread of 0.36 eV. By axis, it is first reached at 3.38 eV along a, 3.74 eV along b and 3.49 eV along c.", "Up to 10 eV, the mean ε₂, smoothed by 0.1 eV, has peaks of 0.48 at 4.6 eV, 2.9 at 7.1 eV and 6.2 at 9.5 eV."]}, "run_times": {"this_property": ["HSE06 single point with band energies (12 atoms, 36 k-points, bands at 4 k-points): 38 s on 16 vCPUs (Intel Xeon).", "r²SCAN+rVV10 single point with independent-particle optics (12 atoms, 54 k-points, 126 bands, k·p interpolation between the k-points): 48 s on 4 vCPUs (Intel Xeon).", "r²SCAN+rVV10 single point with independent-particle optics (12 atoms, 54 k-points, 1 k-point for the optics, 22 empty bands): 48 s on 4 vCPUs (Intel Xeon).", "Together these used 17 vCPU-minutes."]}}